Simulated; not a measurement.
{"formula": "C4H10O6Zn", "space_group": "C2/c", "property": "refractive index and optical absorption", "method": {"name": "r²SCAN+rVV10 by independent particles, moved to HSE06's gap, without excitons, local fields, phonons or spin–orbit coupling", "program": "dft", "known_error": "In our tests on three crystals of molecules or rare-gas atoms the refractive index was 6 to 9% too high, partly because their relaxed cells are denser than the measured ones."}, "notes": ["Local fields, which are strong in a molecule or a molecular ion, would lower the index most along its bonds, and can halve the birefringence, though they hardly changed a carbonate's.", "The onsets rest on HSE06's gap, which is too narrow in such crystals, and leave out excitons, which lower a real edge and so take back much of that error, or reverse it. In our two tests, that gap lay 0.3 and 0.4 eV above the measured edge of absorption.", "The remaining notes are on the crystal's structure and ground state.", "In a crystal of molecules, the gap in r²SCAN+rVV10 was typically 35 to 45% narrower than by G₀W₀ in our tests."], "caution": "The crystal's structure or ground state is in some doubt; see the notes after the results.", "structure": {"cell": {"a": 12.203, "b": 5.527, "c": 10.705, "beta": 91.9}, "sites": [["Zn", "4e", 0, 0.0571, 0.25], ["H", "8f", 0.0903, 0.1692, 0.9375], ["H", "8f", 0.108, 0.3375, 0.8173], ["H", "8f", 0.1067, 0.3342, 0.5264], ["H", "8f", 0.2213, 0.4836, -0.002], ["H", "8f", 0.2238, 0.3203, 0.6301], ["C", "8f", 0.1228, 0.3662, 0.1481], ["C", "8f", 0.1729, 0.4393, 0.5719], ["O", "8f", 0.0805, 0.1807, 0.0935], ["O", "8f", 0.0988, 0.1676, 0.8457], ["O", "8f", 0.1168, 0.3851, 0.2648]], "relaxed_in": "r²SCAN+rVV10", "starting_structure": "a measured one from the Crystallography Open Database"}, "values": {"refractive_index_at_long_wavelengths": 1.56, "electronic_permittivity": 2.43, "refractive_index_at_589_nm": 1.57, "refractive_index_at_589_nm_by_polarisation": {"along a": 1.49, "along b": 1.58, "along c": 1.64}, "birefringence_at_long_wavelengths": 0.135, "birefringence_at_589_nm": 0.141, "abbe_number": 66, "onset_of_direct_absorption_at_1_per_μm_eV": 7.17, "onset_above_band_gap_eV": 0.17, "onset_of_direct_absorption_at_10_per_μm_eV": 7.82, "direct_absorption_at_589_nm_per_μm": 0, "efficiency_of_an_ideal_solar_cell_0.5_μm_thick_by_direct_absorption_percent": 0.0}, "ground_state": {"method": "r²SCAN+rVV10", "program": "dft", "energy_above_hull_meV_per_atom": 68, "magnetic_order": "none"}, "notes_on_the_results": {"notes": ["Every transition is moved up by 1.42 eV, which makes the least direct gap 7.01 eV, as in HSE06. That is also its band gap, to within 0.02 eV.", "The transition across r²SCAN+rVV10's least direct gap, at Γ, is forbidden or nearly so: its Kane energy 2|p|²/m is under 0.01 eV. The first transition at that point whose mean Kane energy is 1 eV or more lies 0.67 eV higher.", "Some polarisation reaches 1 per μm at 7.01 eV, and at 7.22 eV all of them do, a spread of 0.21 eV. The first polarisation lies at 28° from c and the last at 13° from a, 77° apart. In between, the strongest absorption falls back to 1.0 per μm, at 7.14 eV.", "Up to 14 eV, the mean ε₂, smoothed by 0.1 eV, has peaks of 2.8 at 8.1 eV and 2.6 at 10.1 eV.", "The remaining notes are on the crystal's structure and ground state.", "Its volume ends 11% smaller and its cell's a ends 12% shorter than in the measured structure from which it began. The calculation leaves out thermal and zero-point expansion."]}, "run_times": {"this_property": ["HSE06 single point with band energies (42 atoms, 24 k-points, bands at 6 k-points): 15 s on 16 vCPUs (AMD EPYC).", "r²SCAN+rVV10 single point with independent-particle optics (42 atoms, 48 k-points, 24-point k-mesh for the optics, 173 bands, k·p interpolation between the k-points): 23 s on 16 vCPUs (Intel Xeon).", "r²SCAN+rVV10 single point with independent-particle optics (42 atoms, 48 k-points, 1 k-point for the optics, 70 empty bands): 28 s on 16 vCPUs (Intel Xeon).", "Together these used 18 vCPU-minutes."]}}